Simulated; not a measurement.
{"formula": "YMnNiSi2", "space_group": "I-4m2", "property": "relaxed structure and formation energy", "method": {"name": "r²SCAN", "program": "dft", "known_error": "On magnetic metals in our tests, it missed measured formation enthalpies by 0.08 eV per atom and volumes by 2% on average. Its competing phases and elements may have used any of our builds. Put on one zero, their energies agreed within 0.13 meV per atom in nine of ten, but about one magnetic run in fifty ended in another state."}, "notes": ["A learned potential took the relaxation's first steps, and DFT finished it. No distortion of lower symmetry was looked for, except any that an order of spins or orbitals brings, so the crystal may be unstable against one.", "The hull is built from a list of measured and predicted phases of these elements, in the same method. Most of those were relaxed by a learned potential and then loosely by DFT, which in a few left the potential's cell as it was.", "In our tests the cohesive energies of 22 transition metals missed by 0.4 eV per atom on average, and a compound carries its elements' errors in proportion.", "The states at the Fermi level are averaged over about 0.1 eV.", "Our list of phases has no other structure of this formula, so none was compared.", "r²SCAN can give a metal moments that are too large, or that the real one lacks, and can choose the wrong order."], "values": {"formation_energy_eV_per_atom": -0.739, "energy_above_hull_meV_per_atom": 13, "cohesive_energy_eV_per_atom": 5.01, "band_gap_eV": 0.0, "states_at_fermi_level_per_eV_per_atom": 0.42, "unenhanced_sommerfeld_coefficient_mJ_per_K2_per_mol_of_atoms": 0.98, "density_g_per_cm3": 5.43, "volume_Å3_per_atom": 15.82, "magnetic_order": "ferromagnetic", "kind_of_order_is_decided_in_this_method": true, "net_moment_μB_per_formula_unit": 3.93, "dimensions_of_bonding": 3, "is_polar": false, "nearest_neighbours_Å": {"Mn–Si": 2.38, "Ni–Si": 2.38, "Y–Si": 3.05}, "neighbours": {"Y": "8 Si at 3.05 Å, 4 Mn at 3.20 Å and 4 Ni at 3.20 Å", "Mn": "4 Si at 2.38 Å, 4 Ni at 2.80 Å and 4 Y at 3.20 Å", "Ni": "4 Si at 2.38 Å, 4 Mn at 2.80 Å and 4 Y at 3.20 Å", "Si": "2 Mn at 2.38 Å, 2 Ni at 2.38 Å, 1 Si at 2.39 Å and 4 Y at 3.05 Å"}, "shortest_distances_of_other_pairs_Å": {"Y–Y": 3.96, "Mn–Mn": 3.96, "Ni–Ni": 3.96}, "lowest_mixture_of_other_formulas": [{"formula": "YMn2Si2", "space_group": "I4/mmm", "share_of_atoms": 0.5, "formation_energy_eV_per_atom": -0.631, "structure_is_from": "the Materials Project"}, {"formula": "YNi2Si2", "space_group": "I4/mmm", "share_of_atoms": 0.5, "formation_energy_eV_per_atom": -0.873, "structure_is_from": "the Materials Project"}], "energy_above_that_mixture_meV_per_atom": 13}, "structure": {"cell": {"a": 3.963, "c": 10.072}, "sites": [["Y", "2a", 0, 0, 0], ["Mn", "2c", 0, 0.5, 0.25], ["Ni", "2d", 0, 0.5, 0.75], ["Si", "4e", 0, 0, 0.3815]], "relaxed_in": "r²SCAN", "before_relaxation": {"source": "a calculated one from the Open Quantum Materials Database", "space_group": "I-4m2", "cell": {"a": 3.941, "c": 9.687}, "sites": [["Y", "2a", 0, 0, 0], ["Mn", "2c", 0, 0.5, 0.25], ["Ni", "2d", 0, 0.5, 0.75], ["Si", "4e", 0, 0, 0.3719]]}}, "notes_on_the_results": {"notes": ["The formation energy is relative to hcp Y (ferromagnetic in r²SCAN, unlike the real metal; the moments lower that metal by about 40 meV per Y atom), antiferromagnetic δ-Mn (lower in r²SCAN than its usual form), ferromagnetic fcc Ni and diamond Si."]}, "run_times": {"relaxation_and_ground_state": ["The learned potential PET-OMat, first guess at the structure, which DFT may not use (5 atoms): 11 s on 4 vCPUs (AMD EPYC).", "r²SCAN single point, 7 runs (spin-polarised): from 6 s (5 atoms, 128 k-points) to 35 s (5 atoms, 2,304 k-points) on 4 vCPUs (AMD EPYC), summing to 2.0 min.", "r²SCAN single point, 4 runs (spin-polarised): from 14 s (10 atoms, 288 k-points, light settings) to 71 s (20 atoms, 576 k-points) on 16 vCPUs (AMD EPYC), summing to 2.2 min.", "r²SCAN relaxation (5 atoms, 512 k-points, spin-polarised, 6 steps): 28 s on 4 vCPUs (AMD EPYC).", "r²SCAN relaxation, 2 runs (spin-polarised): 19 s (10 atoms, 240 k-points, 6 steps) and 53 s (20 atoms, 120 k-points, 5 steps) on 16 vCPUs (AMD EPYC).", "r²SCAN single point with band energies (5 atoms, 2,304 k-points, bands at 284 k-points, spin-polarised): 20 s on 16 vCPUs (AMD EPYC).", "Together these used 70 vCPU-minutes."]}}